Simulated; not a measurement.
{"formula": "YMgAlGe2", "space_group": "P3m1", "property": "optical response and colour of a metal", "method": {"name": "r²SCAN", "program": "dft", "known_error": "In our tests on 21 metals, its reflectance near 633 nm missed the measured one by 4 percentage points in the median, but by 19 to 28 in copper, TiN and AuAl₂, and in an earlier test by 38 in VN."}, "notes": ["The spectrum is that of independent particles, without local fields or spin–orbit coupling. The free electrons' damping isn't calculated, but taken as 0.1 eV. The transitions between bands are smeared by 0.1 eV, and their lifetimes, which would smooth peaks and dips, are left out.", "A reflectance is a flat surface's at normal incidence, and the colour is that of its mirror reflection in daylight. They and ε are means over polarisations. The film is free-standing and has that mean ε, and the sunlight is AM1.5G. The sphere is far smaller than the wavelength, and a value for a range is a mean over photon energy. The dip is the lowest clear local minimum from 390 to 750 nm, and its place is only rough.", "The lowest plasmon is taken as the first energy at which ε₁ rises through zero with an ε₂ under 2, or under 5 if that zero is sharp. The strongest peak of energy loss can lie far higher. Over 8 eV ε₁ often grazes zero, so the plasmon can be many eV wide, and another zero could have counted. Its energy hasn't been tested against measurement."], "structure": {"cell": {"a": 4.263, "c": 6.914}, "sites": [["Y", "1a", 0, 0, 0], ["Mg", "1b", "1/3", "2/3", 0.3571], ["Al", "1c", "2/3", "1/3", 0.6202], ["Ge", "1b", "1/3", "2/3", 0.7494], ["Ge", "1c", "2/3", "1/3", 0.2396]], "relaxed_in": "r²SCAN", "starting_structure": "a calculated one from the Materials Project"}, "values": {"unscreened_plasma_energy_of_free_electrons_eV": 1.77, "least_unscreened_plasma_energy_over_polarisations_eV": 1.46, "polarisation_of_plasmon_and_onset": "across c", "lowest_plasmon_eV": 14.78, "interband_onset_eV": null, "reflectance_percent": {"450 nm": 51, "550 nm": 44, "633 nm": 46, "650 nm": 46}, "permittivity_at_633_nm": {"ε1": 12, "ε2": 17}, "dip_in_reflectance": {"wavelength_nm": 550, "reflectance_percent": 44}, "interband_ε2": {"0.5 eV": 1.4, "0.75 eV": 0.49, "1 eV": 7.4, "1.25 eV": 18, "1.5 eV": 19, "2 eV": 16, "3 eV": 20, "5 eV": 9.6}, "colour_CIELAB": {"L*": 73, "a*": 2, "b*": -7, "C*": 7}, "sunlight_absorbed_by_an_opaque_piece_percent": 53, "daylight_through_a_10_nm_film_percent": 26, "width_of_hyperbolic_range_eV": 0.0, "absorption_of_a_small_sphere_in_water_um2_per_um3": {"400 to 700 nm": 8.9, "700 to 1350 nm": 2.9}, "mean_interband_ε2_from_800_to_2500_nm": 9.6}, "ground_state": {"method": "r²SCAN", "program": "dft", "energy_above_hull_meV_per_atom": 0, "magnetic_order": "none"}, "notes_on_the_results": {"notes": ["The free electrons' plasma energy is 1.77 eV (1.9 across c and 1.5 along c). The plasmon is given for light polarised across c, where the crystal conducts best. That polarisation's ε₁ first rises through zero at 0.45 eV, but with an ε₂ of 5.4 that is too damped to count as a plasmon. The lowest zero that is sharp, or has little loss, is the plasmon at 14.78 eV.", "Up to 8 eV, the mean ε₂ of the transitions between bands has local peaks of 19 at 1.5 eV and 23 at 2.7 eV. For light polarised across c, the ε₂ of the transitions between bands is already over 1 at 0.3 eV, the lowest energy that is looked at, so no onset is given. But it falls under 1 higher up. Counting only energies below 5 eV, it stays there longest from 0.50 eV, and that stretch ends at 0.87 eV. A clear window, in which it stays under 1 just above the plasmon, is looked for only where the plasmon lies under 5 eV.", "The absorption of a small sphere of it in water has no strong, clear peak between 0.5 and 5 eV, but rises to 51 μm² per μm³ by 5 eV. The sphere's plasmon needs ε₁ near −3.5 and a small ε₂.", "From 0.31 eV to 0.44 eV, ε₁ is negative for one polarisation and positive for another, and that is the widest of several such stretches. But to count as hyperbolic it has to be larger in size than ε₂ in both, and no such range is 0.05 eV wide. Within that stretch it comes nearest at 0.38 eV, where ε is −8.1 + 9.8i across c and 6.6 + 7.8i along c."]}, "run_times": {"this_property": ["r²SCAN single point with independent-particle optics (5 atoms, 700 k-points, 64 bands, k·p interpolation between the k-points): 42 s on 4 vCPUs (AMD EPYC)."]}}